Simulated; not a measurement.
{"formula": "BiTa3(PO4)6", "space_group": "R3", "property": "electric field gradients and quadrupole couplings", "method": {"name": "r²SCAN", "program": "dft", "known_error": "In our tests on 74 crystals, 83 quadrupole couplings of various elements lay typically 10% from the measured ones, and within 25% four times in five, though small ones can be far off."}, "notes": ["The gradients are for atoms at rest. Vzz is the tensor's principal value of largest size. A coupling is the size of eQVzz/h, for the isotope's tabulated quadrupole moment Q (Stone, IAEA, INDC(NDS)-0833, 2021, and for Bi arXiv:2503.19488). A site's number counts its element's sites in the structure's order. The gradients are calculated with harder PAW data than usual, which can change the gradients at elements other than Bi by about a tenth.", "Spin–orbit coupling is left out, which can move the gradients at and beside Bi and Ta. In our tests it moved some heavy elements' by next to nothing, and Bi's in Bi₂Se₃ by over half.", "The remaining notes are on the crystal's structure and ground state.", "With spin–orbit coupling a gap in r²SCAN is usually too narrow, so it needn't be nearer the real one than the gap without."], "structure": {"cell": {"a": 8.741, "c": 22.483}, "sites": [["Bi", "3a", 0, 0, 0.0001], ["Ta", "3a", 0, 0, 0.2223], ["Ta", "3a", 0, 0, 0.5051], ["Ta", "3a", 0, 0, 0.7221], ["P", "9b", 0.0451, 0.6669, 0.7816], ["P", "9b", 0.0772, 0.3852, 0.2802], ["O", "9b", 0.0201, 0.1874, 0.2745], ["O", "9b", 0.0241, 0.82, 0.4611], ["O", "9b", 0.0597, 0.8491, 0.77], ["O", "9b", 0.0676, 0.834, 0.0629], ["O", "9b", 0.1586, 0.4093, 0.6146], ["O", "9b", 0.158, 0.6873, 0.8374], ["O", "9b", 0.1905, 0.4702, 0.2248], ["O", "9b", 0.1951, 0.4597, 0.3361]], "relaxed_in": "r²SCAN", "starting_structure": "a guess, made by putting other elements into another crystal's structure, and relaxing or resizing it with learned potentials"}, "values": {"sites": {"Bi": {"Vzz_1e21_V_per_m2": 2.06, "asymmetry": 0.0, "Vzz_axis": "along c", "isotope": "209Bi", "quadrupole_coupling_size_MHz": 21.0, "highest_NQR_line_MHz": 3.5}, "Ta1": {"Vzz_1e21_V_per_m2": -2.68, "asymmetry": 0.0, "isotope": "181Ta", "quadrupole_coupling_size_MHz": 205, "highest_NQR_line_MHz": 43.9}, "Ta2": {"Vzz_1e21_V_per_m2": 6.44, "asymmetry": 0.0, "isotope": "181Ta", "quadrupole_coupling_size_MHz": 494, "highest_NQR_line_MHz": 106}, "Ta3": {"Vzz_1e21_V_per_m2": 3.16, "asymmetry": 0.0, "isotope": "181Ta", "quadrupole_coupling_size_MHz": 242, "highest_NQR_line_MHz": 51.9}, "P1": {"Vzz_1e21_V_per_m2": -3.3, "asymmetry": 0.21}, "P2": {"Vzz_1e21_V_per_m2": -3.48, "asymmetry": 0.27}, "O1": {"Vzz_1e21_V_per_m2": 9.54, "asymmetry": 0.07, "isotope": "17O", "quadrupole_coupling_size_MHz": 5.91, "highest_NQR_line_MHz": 1.77}, "O2": {"Vzz_1e21_V_per_m2": 9.56, "asymmetry": 0.06, "isotope": "17O", "quadrupole_coupling_size_MHz": 5.92, "highest_NQR_line_MHz": 1.77}, "O3": {"Vzz_1e21_V_per_m2": 9.81, "asymmetry": 0.04, "isotope": "17O", "quadrupole_coupling_size_MHz": 6.07, "highest_NQR_line_MHz": 1.82}, "O4": {"Vzz_1e21_V_per_m2": 9.16, "asymmetry": 0.17, "isotope": "17O", "quadrupole_coupling_size_MHz": 5.67, "highest_NQR_line_MHz": 1.69}, "O5": {"Vzz_1e21_V_per_m2": 8.64, "asymmetry": 0.23, "isotope": "17O", "quadrupole_coupling_size_MHz": 5.35, "highest_NQR_line_MHz": 1.59}, "O6": {"Vzz_1e21_V_per_m2": 10.3, "asymmetry": 0.05, "isotope": "17O", "quadrupole_coupling_size_MHz": 6.35, "highest_NQR_line_MHz": 1.9}, "O7": {"Vzz_1e21_V_per_m2": 9.77, "asymmetry": 0.16, "isotope": "17O", "quadrupole_coupling_size_MHz": 6.04, "highest_NQR_line_MHz": 1.8}, "O8": {"Vzz_1e21_V_per_m2": 9.92, "asymmetry": 0.13, "isotope": "17O", "quadrupole_coupling_size_MHz": 6.14, "highest_NQR_line_MHz": 1.84}}}, "ground_state": {"method": "r²SCAN", "program": "dft", "energy_above_hull_meV_per_atom": 0, "magnetic_order": "none"}, "notes_on_the_results": {"notes": ["By Löwdin's projections, Bi's p orbital along the axis of Vzz holds 0.44 electrons, and the two across it 0.44 each on average. These counts move charge from anions to cations, so they compare only between sites with like neighbours, and to about 0.03 electron. In our tests an imbalance of under 0.2 electron followed the gradient poorly.", "The remaining notes are on the crystal's structure and ground state.", "Without spin–orbit coupling, a wide gap in r²SCAN of an oxide of Bi is typically within about 10% of the measured edge of absorption."]}, "run_times": {"this_property": ["r²SCAN single point with electric field gradients (34 atoms, 98 k-points, 800 eV cutoff): 43 s on 16 vCPUs (AMD EPYC).", "r²SCAN single point (34 atoms, 98 k-points): 24 s on 16 vCPUs (AMD EPYC).", "Together these used 18 vCPU-minutes."]}}